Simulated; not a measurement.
{"formula": "MgTi2Fe8Ga", "space_group": "R3m", "property": "magnetic ground state among collinear orders", "method": {"name": "r²SCAN", "program": "dft", "known_error": "On metals of V to Ni other than oxides and halides in our tests, it told rightly whether a magnet has a net moment or is an antiferromagnet in 82 of 96, made strong magnets' net moments 14% too large on average, and gave moments to 13 of 22 that have no magnetic order. Its competing phases and elements may have used any of our builds. Put on one zero, their energies agreed within 0.13 meV per atom in nine of ten, but about one magnetic run in fifty ended in another state."}, "notes": ["The moments are spins alone, and a site's is that within a sphere whose radius is about 0.4 of its atom's shortest bond.", "A label such as Ti1 counts that element's sites, in the structure's order.", "Moments that are too large can reverse the polarisation's sign, as they do in iron.", "r²SCAN puts the magnetic metals Cr, Fe and Co too low in energy beside many of their compounds, so one that has been made can seem unstable, most of all where that element is among its competing phases.", "In our tests r²SCAN made most magnetic metals' net moments too large, a few by over half. A weak moment can be several times too large, and even a large one may not be real."], "caution": "Some of these results are doubtful; see the notes after them.", "structure": {"cell": {"a": 4.804, "c": 23.537}, "sites": [["Mg", "3a", 0, 0, 0], ["Ti", "3a", 0, 0, 0.1264], ["Ti", "3a", 0, 0, 0.6234], ["Fe", "3a", 0, 0, 0.3128], ["Fe", "3a", 0, 0, 0.8128], ["Fe", "9b", 0.1658, 0.8342, 0.3966], ["Fe", "9b", 0.1664, 0.8336, 0.895], ["Ga", "3a", 0, 0, 0.5]], "relaxed_in": "r²SCAN", "starting_structure": "a calculated one, made by putting other elements into a structure from the Materials Project or the Crystallography Open Database and relaxing it with the learned potential PET-OMat"}, "values": {"magnetic_order": "ferrimagnetic", "kind_of_order_is_decided_in_this_method": true, "net_moment_μB_per_formula_unit": 14.08, "magnetisation_T": 1.05, "site_moments_μB": {"Mg": -0.15, "Ti1": -1.24, "Ti2": -1.26, "Fe1": 2.36, "Fe2": 2.32, "Fe3": 2.36, "Fe4": 2.3, "Ga": -0.12}, "spin_polarisation_at_fermi_level_percent": -12, "list_of_orders": [{"order": "the ground state's order (spins opposed in none of the Fe2–Fe4 pairs at 2.38 Å, none of the Fe2–Fe3 pairs at 2.40 Å, none of the Fe1–Fe3 pairs at 2.41 Å, none of the Fe1–Fe4 pairs at 2.42 Å and all of the Fe4–Ti1 pairs at 2.77 Å)", "energy_meV_per_magnetic_atom": 0}, {"order": "spins opposed in all of the Fe2–Fe4 pairs at 2.38 Å, none of the Fe2–Fe3 pairs at 2.40 Å, none of the Fe1–Fe3 pairs at 2.41 Å, none of the Fe1–Fe4 pairs at 2.42 Å and none of the Fe4–Ti1 pairs at 2.77 Å (0.7 to 1.1 μB on Ti)", "energy_meV_per_magnetic_atom": 36}, {"order": "spins opposed in none of the Fe2–Fe4 pairs at 2.38 Å, none of the Fe2–Fe3 pairs at 2.40 Å, all of the Fe1–Fe3 pairs at 2.41 Å, none of the Fe1–Fe4 pairs at 2.42 Å and all of the Fe4–Ti1 pairs at 2.77 Å (0.7 to 1.1 μB on Ti)", "energy_meV_per_magnetic_atom": 49}]}, "ground_state": {"method": "r²SCAN", "program": "dft", "energy_above_hull_meV_per_atom": 82}, "notes_on_the_results": {"notes": ["By their coarse meshes of k-points, the list's energies can be several meV off.", "The polarisation is averaged over about 0.1 eV, and is negative since it favours the minority spin.", "Spins are parallel out to 2.42 Å, and opposed in all of the Fe4–Ti1 pairs at 2.77 Å and in all of the Fe4–Ti2 pairs at 2.81 Å.", "This is the lowest state found from 63 collinear starts. The list's distances and energies, per Ti or Fe atom, are from rougher runs with fewer k-points, on the structure relaxed from parallel spins. Some spins of a parallel start turned over by themselves, so there is no relaxed parallel state to compare with. The list leaves out further states, from +55 up."]}}